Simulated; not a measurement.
{"formula": "NbRu2Zn", "space_group": "Fm-3m", "property": "orbital make-up of the electronic states", "method": {"name": "r²SCAN, with Löwdin's projections of the states", "program": "our DFT code", "known_error": "In our tests on 61 crystals, our DFT code and VASP agreed within 0.05 eV on a centre and 1 point on a share nine times in ten, but another choice of orbitals often changes a share by 10 to 60% of itself, and typically moves a centre by 0.1 eV, or by 0.3 for an early metal's d and 0.7 for a metal's p."}, "notes": ["Our DFT code projects the states on free atoms' orbitals, made orthogonal by Löwdin's method, and our own script averages over energy, so counts and shares are approximate.", "A shell's centre is the mean energy of the middle 80% of its filled states, over all its element's atoms, and its marks are the means around their 10% and 90% points. Its count includes its share of the bonds, so a formally empty shell has one too.", "In our tests against measurement (in arXiv:1505.05245 and arXiv:2007.11150), r²SCAN put the d states of Zn and Cd 1.6 to 3.2 eV too high.", "Energies are from the Fermi level, and states are counted down to −12 eV, or −17 for Nb 4d and Zn 3d. A shell may have gaps between its marks, so its centre is a mean and needn't be a level. Weight in a distant band can pull a mark far out, and the centre too.", "Densities of states are of both spins, and are converged to about 5%, except beside narrow peaks and in dips. Those at the Fermi level are averaged over about 0.1 eV, so beside a steep edge they take in its tail.", "The rest of the states lies in shells that aren't named, such as most elements' outer s, or in no orbital, as between the atoms. Most metals' empty p shells aren't projected on, so their neighbours' counts and shares take in part of that weight."], "caution": "The crystal's structure or ground state is in some doubt; see the notes after the results.", "values": {"filled_shells": {"Nb 4d": {"electrons_per_atom": 4.1, "centre_eV": -2.76, "lower_mark_eV": -5.1, "upper_mark_eV": -0.8}, "Ru 4d": {"electrons_per_atom": 7.5, "centre_eV": -2.16, "lower_mark_eV": -4.4, "upper_mark_eV": -0.5}, "Zn 3d": {"electrons_per_atom": 9.9, "centre_eV": -6.74, "lower_mark_eV": -6.9, "upper_mark_eV": -6.1}}, "states_at_the_fermi_level_per_eV_per_atom": 0.82, "mean_states_per_eV_per_atom_in_ranges_from_the_fermi_level": {"−1.5 to 0 eV": 1.22, "−0.3 to 0 eV": 1.13, "0 to 0.3 eV": 0.53, "0 to 1.5 eV": 0.22}, "shares_at_the_fermi_level_percent": {"Ru 4d": 68, "Nb 4d": 13, "Zn 3d": 1, "the rest": 18}, "states_at_the_fermi_level_per_eV_per_atom_of_its_element": {"Nb 4d": 0.44, "Ru 4d": 1.12, "Zn 3d": 0.034}}, "structure": {"cell": {"a": 6.145}, "sites": [["Nb", "4a", 0, 0, 0], ["Ru", "8c", 0.25, 0.25, 0.25], ["Zn", "4b", 0.5, 0.5, 0.5]], "relaxed_in": "r²SCAN", "starting_structure": "a calculated one from the Open Quantum Materials Database"}, "ground_state": {"method": "r²SCAN", "program": "our DFT code", "energy_above_hull_meV_per_atom": 0, "magnetic_order": "none"}, "notes_on_the_results": {"notes": ["Within 1.5 eV of the Fermi level the density of states, per eV and atom and averaged over about 0.1 eV, is highest (1.67) at −1.00 eV. It stays above half of that from −1.78 to −0.63 eV, which reaches beyond those 1.5 eV. Within 1.5 eV of the Fermi level it is lowest (0.035) at +1.05 eV.", "The remaining notes are on the crystal's structure and ground state.", "Learned potentials relaxed some other structures of this formula and put them higher, and DFT didn't calculate them, so one may still be lower."]}, "run_times": {"this_property": ["Our DFT code, r²SCAN single point with density of states (4 atoms, 10×10×10 k-mesh, 19×19×19 k-mesh for the density of states): 12 s on 4 vCPUs (AMD EPYC)."]}}